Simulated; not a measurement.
{"formula": "K3MnZr2Te6", "space_group": "C2/m", "property": "band gap", "method": {"name": "HSE06, without phonons or spin–orbit coupling, but for the values that name the coupling", "program": "dft", "known_error": "In our tests on eight chalcogenides of divalent manganese, HSE06 missed the measured gap by 0.3 eV on average, and was about 1 eV too narrow in the one oxide."}, "notes": ["Whether the gap is direct is judged in the zone of the magnetic cell, which is twice as large as the crystal's primitive cell and folds its bands.", "HSE06 can hold up moments and open a false gap in a compound that is really a metal, as many with one d electron or a mixed valence are.", "That is with the moments along c, and is only an estimate, since a magnet's band edges may be other states in the two methods.", "The remaining notes are on the crystal's structure and ground state.", "r²SCAN+rVV10 can choose the wrong magnetic order, or give one to a crystal that really has none."], "caution": "The crystal's structure or ground state is in some doubt; see the notes after the results.", "structure": {"cell": {"a": 7.393, "b": 12.696, "c": 8.472, "beta": 107.03}, "sites": [["K", "2a", 0, 0, 0], ["K", "4g", 0, 0.3265, 0], ["Mn", "2d", 0, 0.5, 0.5], ["Zr", "4h", 0, 0.1524, 0.5], ["Te", "4i", 0.2407, 0, 0.7157], ["Te", "8j", 0.2283, 0.3333, 0.6934]], "relaxed_in": "r²SCAN+rVV10", "starting_structure": "a calculated one from the Alexandria database"}, "values": {"band_gap_eV": 0.67, "gap_type": "indirect", "least_direct_gap_eV": 0.72, "band_gap_with_spin_orbit_eV": 0.67}, "ground_state": {"method": "r²SCAN+rVV10", "program": "dft", "energy_above_hull_meV_per_atom": 28, "band_gap_eV": 0.26, "band_gap_with_spin_orbit_eV": 0.26, "magnetic_order": "antiferromagnetic"}, "notes_on_the_results": {"notes": ["Spin–orbit coupling doesn't change the gap in r²SCAN+rVV10 on this structure, and so is taken not to change HSE06's.", "The coupling changes the ground state's gap by at most a third, and on average narrows its direct gaps by under a third of the least one, so the bands are taken not to be inverted by it.", "The remaining notes are on the crystal's structure and ground state.", "The ground state's band edges weren't searched for again with spin–orbit coupling, so its gap with that may be too wide.", "Calculated moments can open a gap as narrow as this crystal's in one that is really a metal, as r²SCAN's do in TaSe₂, though a real gap may also be wider."]}, "run_times": {"this_property": ["HSE06 single point with band energies, 3 runs (24 atoms, 12 k-points, spin-polarised): from 1.9 min (bands at 7 k-points) to 2.3 min (bands at 5 k-points) on 32 vCPUs (Intel Xeon), summing to 6.1 min.", "PBEsol+U single point, 2 runs (24 atoms, 4 k-points, spin-polarised): 21 to 25 s each on 4 vCPUs (Intel Xeon).", "PBEsol+U search for the lowest filling of the orbitals (24 atoms, 4 k-points, spin-polarised, light settings): 35 s on 4 vCPUs (Intel Xeon).", "Together these used 3.4 vCPU-hours."]}}